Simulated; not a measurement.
{"formula": "Ni2FeTe6", "space_group": "C2/m", "property": "altermagnetism and spin splitting", "method": {"name": "r²SCAN+rVV10", "program": "dft", "known_error": "Its classing of a given order agreed with a second analysis for all 137 antiferromagnets in our tests, so it is as sure as the calculated order and structure."}, "notes": ["The values leave out spin–orbit coupling.", "The remaining notes are on the crystal's structure and ground state.", "r²SCAN+rVV10 can give a metal moments that are too large, or that the real one lacks, and can choose the wrong order."], "values": {"is_altermagnet": false, "largest_spin_moment_within_a_sphere_μB": 1.7}, "structure": {"cell": {"a": 12.909, "b": 3.801, "c": 8.517, "beta": 96.96}, "sites": [["Ni", "4i", 0.3321, 0, 0.6683], ["Fe", "2a", 0, 0, 0], ["Te", "4i", 0.0323, 0, 0.3026], ["Te", "4i", 0.3017, 0, 0.3619], ["Te", "4i", 0.3631, 0, 0.9764]], "relaxed_in": "r²SCAN+rVV10", "starting_structure": "a calculated one from the Alexandria database"}, "ground_state": {"method": "r²SCAN+rVV10", "program": "dft", "energy_above_hull_meV_per_atom": 31, "magnetic_order": "antiferromagnetic"}, "notes_on_the_results": {"notes": ["In the calculated order, spins are parallel out to 3.80 Å, and opposed in all of the Fe–Fe pairs at 6.73 Å and in none at 7.60 Å. The real crystal's pattern can be another.", "It isn't an altermagnet, since a translation takes one spin's atoms to the other's, which makes the two spins' bands the same at every k-point. None of the orders that were searched is one."]}}